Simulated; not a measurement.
{"formula": "HgCd3As2Br2", "space_group": "Pmma", "property": "Bader charges", "method": {"name": "r²SCAN+rVV10, with Bader's analysis of the density", "program": "our DFT code", "known_error": "In our tests on over 100 crystals, our DFT code's and VASP's mean charges of an element differed by 0.01 e in the median, and by about 0.3 e at most, in perchlorates, where our DFT code's match a calculation with all the electrons."}, "notes": ["Sites are numbered by element in the order of the structure's list, and are given only where an element's atoms differ by 0.05 e or more.", "A Bader charge is not an oxidation state: in a salt it's usually smaller, and in an alloy it also counts how the atoms share the space.", "Our own script averages the atoms' charges, and gives any maximum of the density on a bond between two like atoms of a non-metal or metalloid to those atoms.", "The values leave out spin–orbit coupling.", "The remaining notes are on the crystal's structure and ground state.", "The gap in r²SCAN+rVV10 is typically 20 to 30% too narrow, by our tests."], "structure": {"cell": {"a": 11.164, "b": 4.682, "c": 9.103}, "sites": [["Hg", "2a", 0, 0, 0], ["Cd", "2e", 0.25, 0, 0.2885], ["Cd", "4j", 0.075, 0.5, 0.7172], ["As", "4i", 0.0228, 0, 0.2747], ["Br", "2f", 0.25, 0.5, 0.5018], ["Br", "2f", 0.25, 0.5, 0.9385]], "relaxed_in": "r²SCAN+rVV10", "starting_structure": "a calculated one, made by putting other elements into a structure from the Materials Project or the Crystallography Open Database and relaxing it with the learned potential PET-OMat"}, "values": {"mean_charges_e": {"Hg": 0.14, "Cd": 0.71, "As": -0.52, "Br": -0.62}, "charges_of_unlike_sites_e": {"Cd1": 0.67, "Cd2": 0.74}, "mean_basin_volumes_Å3": {"Hg": 30.2, "Cd": 23.5, "As": 30.8, "Br": 37.4}}, "ground_state": {"method": "r²SCAN+rVV10", "program": "our DFT code", "energy_above_hull_meV_per_atom": 26, "magnetic_order": "none"}, "run_times": {"this_property": ["Our DFT code, r²SCAN+rVV10 single point with Bader charges (16 atoms, 84 k-points): 28 s on 16 vCPUs (Intel Xeon)."]}}